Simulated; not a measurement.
{"formula": "Fr2PuO5", "space_group": "P4/mmm", "property": "refractive index and optical absorption", "method": {"name": "r²SCAN with spin–orbit coupling, by independent particles, with the shift that would give HSE06's gap without the coupling, and without excitons, local fields or phonons", "program": "dft"}, "notes": ["Optical spectrum by independent particles, in the DFT code with r²SCAN and spin–orbit coupling, on the structure that r²SCAN+rVV10 relaxed, without excitons, local fields or phonons. Each transition is smeared by 0.1 eV, which limits how well an onset is placed.", "The remaining notes are on the crystal's structure and ground state.", "Nearly all the compounds of Fr from which the hull is built are copies of like elements' compounds, so a missing competing phase is likelier than usual.", "Where empty 5f levels set the gap, that in r²SCAN+rVV10 can be far narrower than a hybrid functional's, and we haven't tested it against measurement.", "With spin–orbit coupling a gap in r²SCAN+rVV10 is usually too narrow, so it needn't be nearer the real one than the gap without."], "caution": "Some of these results are doubtful; see the notes after them.", "values": {"refractive_index_at_589_nm": null, "onset_of_direct_absorption_at_1_per_μm_eV": null}, "structure": {"cell": {"a": 6.739, "c": 4.324}, "sites": [["Fr", "2e", 0, 0.5, 0.5], ["Pu", "1a", 0, 0, 0], ["O", "1b", 0, 0, 0.5], ["O", "4j", 0.1959, 0.1959, 0]], "relaxed_in": "r²SCAN+rVV10", "starting_structure": "a guess, made by putting other elements into another crystal's structure, with its cell estimated from like compounds, by learned potentials and a fit to DFT's volumes"}, "ground_state": {"method": "r²SCAN+rVV10", "program": "dft", "energy_above_hull_meV_per_atom": 87, "magnetic_order": "none"}, "notes_on_the_results": {"notes": ["Since the unshifted direct gap with the coupling is so narrow, none of the figures in these notes is given as a value.", "Every transition is moved up by 1.77 eV, which without the coupling would make the least direct gap 2.24 eV, as in HSE06. The coupling narrows r²SCAN's least direct gap by 0.35 eV, to 0.12 eV, which the shift makes 1.89 eV. It narrows r²SCAN's band gap by 0.40 eV, and the same change turns the 2.20 eV in HSE06 into 1.80 eV.", "Averaged over polarisations, absorption reaches 1 per μm (10⁴ cm⁻¹) at 1.89 eV, which is 0.09 eV above the band gap of 1.80 eV, and 10 per μm at 3.35 eV. At 589 nm (2.10 eV) it is 6.5 per μm. The value at 589 nm is rough: near that height above the edge, a sum on this k-mesh without the coupling is up to 30% off the converged absorption. The absorption that is given below without the coupling is the converged one.", "Up to 9 eV, the mean ε₂, smoothed by 0.1 eV, has 6 peaks, of which the lowest in energy and the most prominent are 1.1 at 2.1 eV, 2.9 at 3.5 eV, 3.1 at 4.4 eV and 3.2 at 8.7 eV.", "With the ions held, the mean permittivity is 3.74 in the static limit, for a long-wave index of 1.93 and a birefringence of 0.045. At 589 nm the mean refractive index is 1.99 (1.85 across c and 2.25 along c), with a birefringence of 0.406. That photon's energy lies above the direct gap, so the index there is the real part of a complex one, and can change fast with the wavelength. The mean index doesn't rise from 656 nm to 486, where it is 2.21 and 1.95, so it has no Abbe number.", "Sunlight (AM1.5G) offers 19.7 mA/cm² above the band gap of 1.80 eV, of which a film 500 nm thick on a mirror, with no reflection at its front, absorbs 14.6 by direct transitions. With only the radiative loss of a perfect absorber with that gap, the film's efficiency would be 20.0%.", "Without the coupling, by the same functional and shift, absorption would reach 1 per μm at 2.29 eV, which is 0.09 eV above its band gap of 2.20 eV; the index at 589 nm would be 2.03; the film's efficiency would be 9.9%.", "The shift exceeds the unshifted direct gap with the coupling, so the strength of the absorption near the edge is uncertain. With the coupling the unshifted direct gap is under 0.15 eV. In this sum one k-point at so narrow a gap stands for its whole cell of the mesh, or is missed, so the absorption near the edge and the permittivity can be out several times over. r²SCAN misplaces the f levels of Pu, so the transitions from or to them are unreliable.", "The remaining notes are on the crystal's structure and ground state.", "Spin–orbit coupling takes the ground state's density of states at the Fermi level from 0.00 to 0.73 per eV per atom."], "on_the_method": {"known_error": "Our tests don't cover a spectrum that fails its checks."}}, "run_times": {"this_property": ["r²SCAN single point, 2 runs (8 atoms): 7 s (48 k-points) and 19 s (192 k-points) on 4 vCPUs (Intel Xeon).", "r²SCAN single point with band energies, 2 runs (8 atoms, 175 k-points): 12 s (bands at 7 k-points) and 26 s (bands at 74 k-points) on 4 vCPUs (Intel Xeon).", "HSE06 single point with band energies (8 atoms, 108 k-points, bands at 4 k-points): 6.8 min on 16 vCPUs (Intel Xeon).", "r²SCAN+SOC single point with band energies (8 atoms, 72 k-points, with a search for the band edges over many further k-points): 76 s on 16 vCPUs (Intel Xeon).", "r²SCAN+SOC ground state and band symmetries (8 atoms, 96 k-points): 41 s on 16 vCPUs (Intel Xeon).", "r²SCAN+SOC single point with independent-particle optics (8 atoms, 200 k-points, 12,800-point k-mesh for the optics, 98 empty bands): 40 min on 32 vCPUs (Intel Xeon).", "r²SCAN single point with independent-particle optics (8 atoms, 200 k-points, 12,800-point k-mesh for the optics, 49 empty bands): 6.2 min on 16 vCPUs (Intel Xeon).", "r²SCAN single point with independent-particle optics (8 atoms, 160 k-points, 49 empty bands, k·p interpolation between the k-points): 3.0 min on 4 vCPUs (Intel Xeon).", "Together these used 25 vCPU-hours."]}}